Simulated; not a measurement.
{"formula": "NaZnP", "space_group": "P4/nmm", "property": "point defect", "of": {"defect": "interstitial Zn"}, "method": {"name": "r²SCAN supercell at one k-point, searched from several starting structures in PBEsol, corrected for its size, and set against HSE06's band edges", "program": "VASP 6.6.1, with our DFT code for the band edges and the permittivity, and pydefect 0.10.1 for the correction"}, "notes": ["Charges from +2 to −2 were calculated, in a supercell of 48 atoms whose images lie 10.6 Å apart. There, at one mean-value k-point, away from Γ, VASP relaxed eleven defect structures with PBEsol, and then, with r²SCAN, the best at each charge that the defect held. A relaxation stops, often at its first step in the second functional, once it is predicted to gain under 4 meV more in the first or 8 meV in the second, and that gain is counted. One that runs out of steps may have up to 50 meV left. The size correction (after Kumagai and Oba) uses a static permittivity of 10.8 to 18.2 by axis.", "The remaining notes are on the crystal's structure and ground state.", "A real form can lie above another if it is made at high pressure or temperature. DFT can also misrank two forms, as r²SCAN puts rutile above anatase, and hcp Co above bcc.", "The gap in r²SCAN is typically 20 to 30% too narrow, by our tests."], "caution": "Some of these results are doubtful; see the notes after them.", "structure": {"origin_choice": 2, "cell": {"a": 4.03, "c": 6.864}, "sites": [["Na", "2c", 0.25, 0.25, 0.3552], ["Zn", "2a", 0.75, 0.25, 0], ["P", "2c", 0.25, 0.25, 0.7886]], "relaxed_in": "r²SCAN", "starting_structure": "a calculated one from the Materials Project"}, "values": {"host_band_gap_eV": 1.77, "stable_charges": [2, 1, 0, -2], "further_charges_may_be_stable": true, "transition_levels": [{"charges": "+2/+1", "above_valence_band_eV": 0.62, "below_conduction_band_eV": 1.15}, {"charges": "+1/0", "above_valence_band_eV": 0.92, "below_conduction_band_eV": 0.85}, {"charges": "0/-2", "above_valence_band_eV": 1.72, "below_conduction_band_eV": 0.05}], "formation_energy_with_fermi_level_at_valence_band_top_eV": {"+2": 1.49, "+1": 2.11, "0": 3.03, "-1": 4.81, "-2": 6.46}, "formation_energy_with_fermi_level_in_mid_gap_eV": 3.0, "growth_for_these_energies": {"favours_the_defect": "most", "chemical_potentials_from_elements_at_0_K_eV": {"Zn": -0.03}, "in_equilibrium_with": ["solid NaZn₄P₃ (structure by analogy)", "solid NaZn₁₃ from the Materials Project"]}, "opposite_growth": {"chemical_potentials_from_elements_at_0_K_eV": {"Zn": -0.57}, "in_equilibrium_with": ["solid NaP from the Materials Project"], "adds_to_formation_energy_eV": 0.54}, "unpaired_electrons": {"+2": 0, "+1": 1, "0": 0, "-2": 0}, "capture_of_a_carrier": {"charge_before": 0, "captures": "hole", "zero_phonon_line_eV": 0.92, "relaxation_energy_eV": 0.26, "mean_phonon_energy_meV": 27, "huang_rhys_factor": 9.3, "classical_barrier_to_nonradiative_capture_eV": 0.43, "emission_peak_if_radiative_eV": 0.66, "emission_width_at_300_K_eV": 0.28}}, "ground_state": {"method": "r²SCAN", "program": "our DFT code", "energy_above_hull_meV_per_atom": 21, "magnetic_order": "none"}, "notes_on_the_results": {"notes": ["Aligned by the mean electrostatic potential, HSE06's valence-band top lies 0.28 eV below r²SCAN's, and its conduction-band bottom 0.27 eV above r²SCAN's, whose gap is 1.21 eV with the supercell's settings. Unless it is said below, a deep level stays put while those edges move, so its depth changes by that edge's shift.", "The level (0/−2) takes more than one electron at once, but there the charge −1 lies 0.07 eV higher, so near that a negative U isn't shown.", "At a charge of +2, it has 2 P at 2.21 Å, 1 Zn at 2.64 Å and 2 Na at 2.70 Å, and 2 Na atoms have moved 0.7 Å away from it. At a charge of +1, with one unpaired electron and 35% of the atoms' spin on one Zn, it has 4 Na at 2.65 Å and 4 P at 2.67 to 2.74 Å. At a charge of 0, it has 4 Na at 2.60 Å and 4 P at 2.82 Å. At a charge of −2, it has 1 P at 2.20 Å and 4 Zn at 2.39 to 2.64 Å, and one P atom has moved 2.0 Å away from it.", "From its element at 0 K, whatever else that would form, it costs 0.03 eV less.", "At a charge of 0 the defect can capture a hole from the valence-band top, which frees 0.92 eV. The atoms then move, by 2.0 amu^½ Å in mass-weighted distance, and give 0.26 eV to phonons, so the emission peaks at 0.66 eV. Of that relaxation, 0.09 eV is the correction for the cell's size, mostly for the ions' polarisation beyond it. The motion and its forces are only those within the cell. By the forces that set off that motion, the phonons' mean energy is 27 meV, and so the Huang–Rhys factor is 9.3. That makes the band 0.20 eV wide at half its height in the cold, and 0.28 eV at 300 K. The two states' parabolas cross 0.43 eV up, which is the classical barrier to capture without light. Any error in HSE06's gap passes into these energies. Stiff modes rule the phonons' mean energy, so the Huang–Rhys factor is a lower bound. In our tests in GaN, this method's emission peaks were 0.15 to 0.9 eV too low.", "That near the conduction-band bottom, and at so high a charge, (0/−2) may not lie in the gap at all, given the error of the correction for the cell's size.", "The level (0/−2) lies inside r²SCAN's own conduction band, and would leave the gap if it moved with that edge to HSE06's. Each charge's spin was chosen at a k-point that splits degenerate levels, and in PBEsol unless another came close there, so a higher one may be the true one. Only its likeliest places were calculated, so a lower one may have been missed. At a charge of −2 it has pushed one P so far that it may have taken that atom's site, and left that atom as the interstitial. The two may then cost less apart. Only the nearest neighbours are listed, so longer bonds may be left out.", "The remaining notes are on the crystal's structure and ground state.", "The crystal lies 21 meV per atom above another structure of this formula, one built by analogy with a form of KZnP, in space group P6_3/mmc."], "on_the_method": {"known_error": "This sort of defect wasn't checked systematically, but donors' levels deeper than 0.1 eV were 0.4 eV from measured ones on average, and anion vacancies' 0.6 eV; formation energies were 0.5 eV off for Schottky and Frenkel pairs, nearly all in halides, and a like calculation of neutral oxygen vacancies was 0.8 eV off."}}, "run_times": {"this_property": ["Our DFT code, r²SCAN single point (6 atoms, 96 k-points): 4 s on 4 vCPUs (AMD EPYC).", "Our DFT code, HSE06 single point with band energies (6 atoms, 128 k-points, bands at 3 k-points): 28 s on 16 vCPUs (AMD EPYC).", "Our DFT code, r²SCAN single point with band energies (6 atoms, 245 k-points, bands at 4 k-points): 4 s on 4 vCPUs (AMD EPYC).", "Our DFT code, r²SCAN DFPT Γ-point phonons, permittivity and Born charges with their ground state (6 atoms, 192 k-points, 1,352-point k-mesh for the density and further k-points of its own for the field's response): 36 s on 16 vCPUs (Intel Xeon).", "pydefect, finite-size charge corrections, 15 runs: 2 to 3 s each on 4 vCPUs (AMD EPYC), summing to 41 s.", "Its runs, timed or not, include those on the perfect crystal, and any on an element, but not those behind its hull of competing phases."]}}